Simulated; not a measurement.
{"property": "core-level binding energies and their shifts (XPS)", "surface": "bare Mo(110)", "species": "SiH2(NEt2)2 (bis(diethylamino)silane), adsorbed whole. Its Si is bonded to 4 Mo of the surface; 2 of its H are each bonded to 1 Mo of the surface; 2 of its N are each bonded to 1 Mo of the surface.", "structure_from": "r²SCAN+rVV10 in our DFT code relaxed it, after a search with a learned potential. It's the lowest structure found in which the adsorbate stays whole, but the search also met a lower product of a reaction. In that functional it lies at -3.75 eV from the clean slab and the free adsorbate.", "series": ["Core levels after adsorption of the disubstituted silanes, SiH2X2, on bare Mo(110), changing the group X", "Core levels after adsorption of SiH2(NEt2)2 on the close-packed faces of bare metals, changing the metal", "Core levels after adsorption of SiH2(NEt2)2 on the metals, nitrides and oxides that meet in selective deposition, changing the surface"], "slab": "The slab was cut from the bulk crystal, with 4 atomic layers. The lowest 2 are held at the bulk's places. Its pattern was then repeated in a wider cell. Here its cell has 88 Mo, Si, 22 H, 8 C and 2 N in all, on 1.54 nm², which makes 0.65 of the added species per nm².", "definition": "A binding energy is the energy that takes one electron out of that atom's core shell, with the other electrons relaxed and the nuclei held, as in the main line of an X-ray photoelectron spectrum (XPS). It counts from the Fermi level. For a shift from a gas, the clean face's work function is added. A shift is this line less the other, so that a positive one is a higher binding energy. Its initial-state part is the change in the depth of the shell's Kohn–Sham level without a hole, and its final-state part is the rest, which is negative where the hole is better screened. Satellites, multiplets and vibrations are left out.", "method": "Plane-wave PAW DFT in VASP 6.6.1, in r²SCAN, RPBE and PBEsol, all on that one structure, with a cutoff of 450 eV, real-space projectors, Gaussian smearing of 0.15 eV, a shifted 3×3 mesh, and the Coulomb kernel cut off across the vacuum. The PAW files are Mo_sv, Si_GW, H, C and N_GW. Each energy is the difference of two self-consistent total energies, with and without the hole (ΔSCF). The hole is spherical and has no spin, and the rest of the core is frozen. The runs have no spin. The electron goes to the Fermi level. Our own classical correction, for a charge and its mirror image with the calculated dipole, takes out the repulsion of the hole's periodic images. Charges are Bader's, from critic2, and count the hole's own. They're only a rough guide to a shift, since a hole makes its atom's basin swell, and the border between two atoms of one element moves easily. So a species' gain of Bader electrons overstates what the hole draws from the slab, most of all where its atom is bonded to the surface. A bond here is a distance within about 0.4 Å of the sum of two covalent radii.", "scale": "The calculation gives only differences, so each functional is made to match one measured line of each element, which no shift depends on: Si 2p3/2 at 107.1 eV in SiH4 gas (our estimate from the 107.3 eV that Ozaki et al., 2016 give for Si 2p, which we take for the doublet's centre); N 1s at 405.52 eV in NH3 gas (as given by Jana and Herbert, 2023); C 1s at 290.84 eV in CH4 gas (as given by Wang and Chong, 2025); Mo 3d5/2 at 227.9 eV from the Fermi level in molybdenum (as given by the X-Ray Data Booklet).", "known_errors": "Our lab check was on faces of metals, clean and with atoms or small molecules. r²SCAN missed 19 measured shifts of the substrate's own top atoms by 0.07 eV on average, or 20% of their mean size (RPBE by 0.06 eV and PBEsol by 0.06 eV), and by 0.1 at most, and had the right sign in 15 of the 15 of 0.2 eV or more. It missed 34 binding energies by 0.20 eV on average, or 0.05% (RPBE by 0.26 eV and PBEsol by 0.27 eV), and by 0.7 at most. In a change of those from one species or surface to another it missed by 0.29 eV, or 23% of the changes' mean size. That met our own marks. It had no case like this one, with such a species on this sort of substrate, so these values' errors may be larger. On the molecules by which we chose the PAW files, r²SCAN's shifts differed on average from those of all-electron PySCF, whose whole core relaxes, by 0.18 eV for Si (7%; 6 molecules; 0.11 eV in the final-state part alone), 0.04 eV for N (1%; 8 molecules; 0.02 eV in the final-state part alone), 0.05 eV for C (1%; 10 molecules; 0.03 eV in the final-state part alone) and 0.17 eV for Mo (3%; 4 molecules; 0.04 eV in the final-state part alone). In tests on Al, Cu or Ru, a line moved by 0.02 eV on average and 0.07 at most with the holes twice as far apart, at the same coverage (6 holes, in PBEsol); by 0.01 eV on average and 0.02 at most with a finer k-mesh (6 holes, in PBEsol); by 0.04 eV on average and 0.14 at most with a cutoff of 600 eV and exact projectors (6 holes, in r²SCAN). At the top of a tall species the holes' distance moved one by 0.11 eV. No thicker slab of a metal was tested. No shift of a surface species from a free molecule was checked against measurements, and such a one also has the error of the face's vacuum level. The lines are for this coverage, and include the field of the species in the other cells. In three PBEsol tests outside metals, a quarter of the coverage moved a line by 0.14 to 0.37 eV, or 14 to 27% of the species' change to the vacuum level. A line also depends on its structure: bonds 0.02 Å shorter moved one molecule's Hf 4f by 0.22 eV.", "substrate": {"about": "Its own lines are of a hole in a supercell of 64 atoms of the bulk crystal, at the slab's calculated lattice. The scales' crystals have lattices of their own, so even a pure metal's line can differ a little from the one that sets its scale.", "binding_energy_eV": {"Mo 3d5/2": {"r²SCAN": 227.9, "RPBE": 227.9, "PBEsol": 227.9}}, "clean_face's_work_function_eV": {"r²SCAN": 4.63, "RPBE": 4.45, "PBEsol": 4.74}, "work_function_with_the_species_in_r²SCAN_eV": 3.53}, "lines": [{"line": "Si 2p3/2", "atom": "Si1", "which_is": "Si in SiH2(NEt2)2, bonded to 2 H and 2 N, and to 4 Mo of the surface", "atoms_like_it_with_itself": 1, "bond_lengths_ang": {"H": [1.67, 1.68], "N": [1.81, 1.81], "surface Mo": [2.49, 2.51, 2.88, 2.89]}, "height_over_the_clean_face's_outermost_heavy_atom_ang": 1.9, "binding_energy_eV": {"r²SCAN": 100.7, "RPBE": 100.69, "PBEsol": 100.67}, "shifts": [{"from": "free SiH2(NEt2)2's Si bonded to 2 H and 2 N", "eV": {"r²SCAN": -0.79, "RPBE": -0.89, "PBEsol": -0.65}, "initial-state_part_in_r²SCAN_eV": 2.01, "final-state_part_in_r²SCAN_eV": -2.8}], "in_r²SCAN": {"bader_charge_without_and_with_the_hole_e": [2.03, 1.23], "species'_gain_of_bader_electrons_with_the_hole": 0.92, "correction_for_the_hole's_images_already_included_eV": 0.0}}, {"line": "N 1s", "atom": "N2", "which_is": "N in SiH2(NEt2)2, bonded to 2 C and Si, and to Mo of the surface", "atoms_like_it_with_itself": 2, "bond_lengths_ang": {"C": [1.48, 1.49], "Si": [1.81], "surface Mo": [2.57]}, "height_over_the_clean_face's_outermost_heavy_atom_ang": 2.6, "binding_energy_eV": {"r²SCAN": 398.78, "RPBE": 398.8, "PBEsol": 398.93}, "shifts": [{"from": "free SiH2(NEt2)2's N bonded to 2 C and Si", "eV": {"r²SCAN": -0.12, "RPBE": -0.24, "PBEsol": -0.04}, "initial-state_part_in_r²SCAN_eV": 2.39, "final-state_part_in_r²SCAN_eV": -2.51}], "in_r²SCAN": {"bader_charge_without_and_with_the_hole_e": [-1.47, -1.31], "species'_gain_of_bader_electrons_with_the_hole": 0.58, "correction_for_the_hole's_images_already_included_eV": -0.02}}, {"line": "C 1s", "atom": "C3", "which_is": "C in SiH2(NEt2)2, bonded to 2 H, N and C", "atoms_like_it_with_itself": 4, "bond_lengths_ang": {"H": [1.09, 1.1], "N": [1.48], "C": [1.52]}, "height_over_the_clean_face's_outermost_heavy_atom_ang": 3.3, "binding_energy_eV": {"r²SCAN": 285.75, "RPBE": 285.73, "PBEsol": 285.7}, "shifts": [{"from": "free SiH2(NEt2)2's C bonded to 2 H, N and C", "eV": {"r²SCAN": -0.78, "RPBE": -0.9, "PBEsol": -0.74}, "initial-state_part_in_r²SCAN_eV": 1.3, "final-state_part_in_r²SCAN_eV": -2.08}], "in_r²SCAN": {"bader_charge_without_and_with_the_hole_e": [0.33, -0.76], "species'_gain_of_bader_electrons_with_the_hole": 0.5, "range_of_the_like_atoms'_initial-state_shifts_from_this_one_eV": [-0.02, 0.04], "correction_for_the_hole's_images_already_included_eV": -0.04}}, {"line": "C 1s", "atom": "C4", "which_is": "C in SiH2(NEt2)2, bonded to 3 H and C", "atoms_like_it_with_itself": 4, "bond_lengths_ang": {"H": [1.09, 1.09, 1.1], "C": [1.52]}, "height_over_the_clean_face's_outermost_heavy_atom_ang": 3.4, "binding_energy_eV": {"r²SCAN": 284.76, "RPBE": 284.76, "PBEsol": 284.69}, "shifts": [{"from": "free SiH2(NEt2)2's C bonded to 3 H and C", "eV": {"r²SCAN": -0.81, "RPBE": -0.95, "PBEsol": -0.79}, "initial-state_part_in_r²SCAN_eV": 1.35, "final-state_part_in_r²SCAN_eV": -2.16}], "in_r²SCAN": {"bader_charge_without_and_with_the_hole_e": [0.03, -1.12], "species'_gain_of_bader_electrons_with_the_hole": 0.44, "range_of_the_like_atoms'_initial-state_shifts_from_this_one_eV": [-0.09, 0.06], "correction_for_the_hole's_images_already_included_eV": -0.04}}, {"line": "Mo 3d5/2", "atom": "Mo5", "which_is": "surface Mo bonded to 10 Mo, and to N and Si of the species", "atoms_like_it_with_itself": 2, "bond_lengths_ang": {"Mo": "2.67 to 3.25", "species N": [2.57], "species Si": [2.89]}, "height_over_the_clean_face's_outermost_heavy_atom_ang": 0.1, "binding_energy_eV": {"r²SCAN": 227.84, "RPBE": 227.82, "PBEsol": 227.83}, "shifts": [{"from": "the substrate's own line", "eV": {"r²SCAN": -0.05, "RPBE": -0.08, "PBEsol": -0.07}, "initial-state_part_in_r²SCAN_eV": 0.11, "final-state_part_in_r²SCAN_eV": -0.16}], "in_r²SCAN": {"bader_charge_without_and_with_the_hole_e": [0.21, -0.24], "correction_for_the_hole's_images_already_included_eV": 0.0}}, {"line": "Mo 3d5/2", "atom": "Mo6", "which_is": "surface Mo bonded to H and 10 Mo, and to Si of the species", "atoms_like_it_with_itself": 2, "bond_lengths_ang": {"H": [1.83], "Mo": "2.66 to 3.21", "species Si": [2.49]}, "height_over_the_clean_face's_outermost_heavy_atom_ang": 0.0, "binding_energy_eV": {"r²SCAN": 227.55, "RPBE": 227.56, "PBEsol": 227.55}, "shifts": [{"from": "the substrate's own line", "eV": {"r²SCAN": -0.35, "RPBE": -0.34, "PBEsol": -0.35}, "initial-state_part_in_r²SCAN_eV": -0.31, "final-state_part_in_r²SCAN_eV": -0.04}], "in_r²SCAN": {"bader_charge_without_and_with_the_hole_e": [0.1, -0.39], "correction_for_the_hole's_images_already_included_eV": 0.0}}], "agreement_of_the_functionals": {"shifts_whose_sign_they_agree_on": 4, "shifts_whose_sign_they_disagree_on": 0, "other_shifts_within_0.1_eV_of_zero_in_one_or_more": 2, "their_mean_span": "0.13 eV, or 27% of the shifts' mean size"}, "clean_face's_top_atoms'_binding_energies_in_r²SCAN_eV": ["Mo bonded to 10 Mo, 0.0 Å deep: 227.71", "Mo bonded to 14 Mo, 2.1 Å deep: 228.03"], "structure": {"about": "In Å, with z along the outward normal. The atoms with lines are numbered, and the rest of the species and the slab's nearest atoms follow.", "cell_ang": [[12.963, 0.0, 0.0], [-6.1, 11.862, 0.0], [0.0, 0.0, 22.0]], "atoms": ["Si1 0.00 0.00 0.00", "N2 1.14 1.20 0.74", "C3 -0.68 -2.39 1.42", "C4 -3.51 -1.66 1.54", "Mo5 1.55 1.69 -1.75", "Mo6 1.15 -1.09 -1.92", "H 1.21 -1.16 -0.09", "H -1.19 1.16 -0.09", "C -0.51 -2.26 2.93", "N -1.17 -1.17 0.74", "C -2.39 -0.64 1.41", "H 0.04 -1.36 3.19", "H -1.46 -2.24 3.45", "H 0.06 -3.12 3.30", "H 0.28 -2.66 0.96", "H -1.36 -3.22 1.19", "H -2.13 -0.26 2.40", "H -2.74 0.21 0.82", "H -3.29 -2.45 2.26", "H -3.71 -2.15 0.58", "H -4.43 -1.16 1.85", "C 2.42 0.31 2.75", "C 2.44 0.77 1.30", "C 0.55 2.33 1.50", "C 1.50 3.50 1.73", "H 1.83 -0.59 2.86", "H 2.03 1.07 3.43", "H 3.44 0.08 3.06", "H 3.15 1.60 1.18", "H 2.82 -0.04 0.67", "H -0.32 2.68 0.94", "H 0.18 1.97 2.47", "H 2.29 3.27 2.44", "H 1.97 3.80 0.78", "H 0.93 4.35 2.11", "Mo -1.17 1.12 -1.92", "Mo -4.22 -2.14 -1.87", "Mo -1.58 -1.65 -1.75", "Mo 2.29 -2.16 -4.06", "Mo -0.02 0.02 -4.05", "Mo 1.89 4.34 -1.88", "Mo 4.19 2.18 -1.89", "Mo 0.74 -3.79 -1.89", "Mo 2.65 0.56 -4.01", "Mo 0.37 2.71 -4.01", "Mo 3.83 -0.51 -1.89", "Mo -3.86 0.56 -1.90", "Mo -0.40 -2.67 -4.01", "Mo -0.78 3.83 -1.89", "Mo 3.02 3.25 -4.02", "Mo 3.43 -3.23 -1.92", "Mo -1.92 -4.30 -1.89", "Mo -3.45 3.27 -1.92"]}, "run_times": ["the ground state of a slab in VASP, in PBEsol and then RPBE and then r²SCAN (121 atoms): 5,965 s on 16 vCPUs (Intel Xeon).", "a core hole of a slab in VASP, in PBEsol and then RPBE and then r²SCAN, 6 runs (121 atoms): 7,326 to 10,538 s each on 16 vCPUs (AMD EPYC, Intel Xeon)."]}